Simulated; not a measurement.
{"formula": "YGa3(BO3)4", "space_group": "R32", "property": "Seebeck coefficient against doping and temperature", "of": {"carriers": "holes"}, "method": {"name": "Boltzmann equation at a constant relaxation time, on r²SCAN's bands with spin–orbit coupling", "program": "The DFT code and BoltzTraP2 26.3.1", "known_error": "In our only tests with gaps over 1 eV in r²SCAN, on three oxides and TiCoSb, whose gaps reach 2.2 eV, it fell short of all 14 measured coefficients, typically by a third."}, "notes": ["BoltzTraP2 interpolated the bands from 90 k-points that symmetry leaves distinct, and misses further points near the edges by about 1 meV.", "Each mass is that of one parabolic band with as many holes and the same conductivity or Seebeck coefficient.", "The values without an axis are for grains of all orientations side by side.", "While one sign of carrier conducts, the coefficient depends on how the relaxation time changes with energy, and not on its length. The second set of values has scattering in proportion to the density of states, which in doped crystals missed measurements by more, nearly always falling short, and sometimes had the wrong sign.", "Doping only moves the Fermi level in the static crystal's bands, which is crude at 10²¹ per cm³. Phonon drag and polarons are left out, and whether the crystal can be so doped or so heated isn't calculated.", "The remaining notes are on the crystal's structure and ground state.", "The gap in r²SCAN is typically 20 to 30% too narrow, by our tests."], "caution": "Some of these results are doubtful; see the notes after them.", "values": {"net_doping_per_cm3": [1e+18, 1e+19, 1e+20, 1e+21], "seebeck_coefficient_microvolt_per_K": {"300 K": [756, 557, 359, 159], "600 K": [790, 591, 392, 189], "900 K": [813, 614, 416, 215]}, "seebeck_coefficient_with_scattering_by_density_of_states_microvolt_per_K": {"300 K": [724, 526, 331, 153], "600 K": [786, 588, 390, 191], "900 K": [812, 614, 416, 216]}, "seebeck_coefficient_by_axis_microvolt_per_K": {"a": {"300 K": [755, 557, 358, 159], "600 K": [789, 591, 392, 189], "900 K": [812, 614, 415, 214]}, "c": {"300 K": [757, 559, 360, 161], "600 K": [793, 595, 396, 193], "900 K": [815, 617, 418, 217]}}, "conductivity_over_relaxation_time_1e18_per_ohm_m_s": {"300 K": [0.0054, 0.054, 0.54, 5.2], "600 K": [0.0044, 0.044, 0.43, 4.1], "900 K": [0.0035, 0.035, 0.35, 3.3]}, "conductivity_over_relaxation_time_by_axis_1e18_per_ohm_m_s": {"a": {"300 K": [0.007, 0.07, 0.7, 6.7], "600 K": [0.0056, 0.056, 0.56, 5.3], "900 K": [0.0046, 0.046, 0.45, 4.3]}, "c": {"300 K": [0.0022, 0.022, 0.22, 2.1], "600 K": [0.0018, 0.018, 0.18, 1.7], "900 K": [0.0015, 0.015, 0.15, 1.4]}}, "fermi_level_below_the_valence_band_top_eV": {"300 K": [-0.16, -0.1, -0.04, 0.03], "600 K": [-0.38, -0.26, -0.14, -0.01], "900 K": [-0.61, -0.43, -0.25, -0.06]}, "conductivity_mass_in_electron_masses": {"300 K": [5.2, 5.2, 5.2, 5.4], "600 K": [6.5, 6.5, 6.5, 6.9], "900 K": [8.0, 8.0, 8.0, 8.5]}, "seebeck_mass_in_electron_masses": {"300 K": [7.6, 7.6, 7.5, 6.7], "600 K": [5.0, 5.0, 4.9, 4.4], "900 K": [4.0, 4.0, 3.9, 3.6]}, "highest_power_factor_over_relaxation_time_1e10_W_per_m_K2_s": {"300 K": 13, "600 K": 15, "900 K": 15}, "doping_at_that_power_factor_per_cm3": {"300 K": 8e+20, "600 K": 9e+20, "900 K": 1e+21}, "seebeck_coefficient_at_that_power_factor_microvolt_per_K": {"300 K": 183, "600 K": 196, "900 K": 215}, "gap_of_these_bands_eV": 5.56}, "structure": {"cell": {"a": 9.45, "c": 7.433}, "sites": [["Y", "3a", 0, 0, 0], ["Ga", "9d", 0.5511, 0, 0], ["B", "3b", 0, 0, 0.5], ["B", "9e", 0.4465, 0, 0.5], ["O", "9e", 0.5919, 0, 0.5], ["O", "9e", 0.8543, 0, 0.5], ["O", "18f", 0.0272, 0.2123, 0.1832]], "relaxed_in": "r²SCAN", "starting_structure": "a calculated one from the Materials Project"}, "ground_state": {"method": "r²SCAN", "program": "dft", "energy_above_hull_meV_per_atom": 5, "magnetic_order": "none"}, "notes_on_the_results": {"notes": ["The holes are so heavy that they may hop rather than move in bands, which the calculation assumes.", "The bands have a gap of 5.56 eV, against a gap of 5.55 eV without spin–orbit coupling.", "Within 0.3 eV of their top, the valence bands have maxima at the zone-boundary point k = (0, 1, 0.5) (one valley), at the zone-boundary point k = (0, 1, 0.5) (one valley, 0.26 eV lower) and at the zone-boundary point k = (0, 1, 0.5) (one valley, 0.29 eV lower). Here k is in the reciprocal axes of the conventional cell. Valleys with a barrier of under 15 meV between them count as one.", "The highest power factor is sought among the dopings of 10¹⁷ to 10²¹ per cm³ that give the coefficient the carriers' own sign, and leave the Fermi level within 0.5 eV of the gap. At 900 K it is still rising at one of those limits."]}, "run_times": {"this_property": ["r²SCAN+SOC single point with band energies, 3 runs (20 atoms, 54 k-points): from 19 s (bands at 34 k-points) to 21 s (bands at 8 k-points) on 16 vCPUs, summing to 59 s.", "BoltzTraP2, band interpolation and Boltzmann transport (20 atoms, 26 bands, 90 irreducible k-points): 9 s on 4 vCPUs (AMD EPYC).", "BoltzTraP2, band interpolation and search for valleys (20 atoms, 26 bands, 90 irreducible k-points): 2 s on 4 vCPUs (AMD EPYC).", "Together these used 16 vCPU-minutes."]}}